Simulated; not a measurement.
{"formula": "CaCr2HfO6", "space_group": "R3", "property": "magnetocrystalline anisotropy and orbital moments", "method": {"name": "r²SCAN with spin–orbit coupling, in the projected form, by second variation, without the spins' canting", "program": "dft", "known_error": "On insulators with first-row d³ or high-spin d⁵ ions in our tests, it missed the measured anisotropy by up to 0.35 meV per magnetic atom. On eight of those in the DFT code, second variation missed by up to 0.13 meV, which was half of that crystal's measured value, and gave the wrong sign for one with a tiny anisotropy. r²SCAN has no unique form for spins that can tilt. On 60 random magnets with small cells, in the DFT code but with older PAW data and coarser k-meshes, the spin–orbit part in its multicollinear form, which we trust less, differed from the projected form's by a median of 21%, and had the other sign for 6."}, "notes": ["In the calculated order, spins are parallel out to 3.80 Å, and opposed in all of the Cr1–Cr2 pairs at 3.83 Å and in none of the Cr1–Cr1 pairs at 5.29 Å. An element's sites are numbered as they come in the structure. The real crystal's pattern can be another.", "The anisotropy is for 0 K, and includes the dipolar energy. We haven't tested the orbital moments against measurements.", "The remaining notes are on the crystal's structure and ground state.", "In our tests on oxides, the gap in r²SCAN with a U missed measured ones by 0.5 eV on average, and was about as often too wide as too narrow.", "r²SCAN+U can choose the wrong magnetic order, or give one to a crystal that really has none."], "caution": "Some of these results are doubtful; see the notes after them.", "structure": {"cell": {"a": 5.291, "c": 13.713}, "sites": [["Ca", "3a", 0, 0, 0], ["Cr", "3a", 0, 0, 0.2236], ["Cr", "3a", 0, 0, 0.7259], ["Hf", "3a", 0, 0, 0.5165], ["O", "9b", 0.0395, 0.3412, 0.8017], ["O", "9b", 0.0905, 0.7349, 0.2955]], "relaxed_in": "r²SCAN+U (U = 1 eV on Cr)", "starting_structure": "a calculated one from the Alexandria database"}, "values": {"anisotropy_constant_MJ_per_m3": -0.064, "anisotropy_energy_meV_per_magnetic_atom": -0.022, "easy_plane_at_right_angles_to": "c", "direction_is_clear_of_the_known_error": false, "orbital_moments_μB": {"spins along c": {"Cr1": -0.024, "Cr2": -0.025, "Hf": -0.003}, "spins along a": {"Cr1": -0.023, "Cr2": -0.023, "Hf": -0.001}}}, "ground_state": {"method": "r²SCAN+U", "program": "dft", "energy_above_hull_meV_per_atom": 69, "magnetic_order": "antiferromagnetic"}, "notes_on_the_results": {"notes": ["Spin–orbit coupling is added to the collinear state by second variation. In r²SCAN the spin moments within atomic spheres are Cr1 ±2.37, Cr2 ±2.40 μB. This calculation leaves out the U, so its moments and gap differ from the ground state's. Without spin–orbit coupling, and on a rough k-mesh, the gap is about 2.8 eV.", "The spins come out lying in the plane at right angles to c. Along c they cost 0.0220 meV per magnetic atom more, so K = −0.064 MJ/m³. K is less than semilocal functionals usually miss by in an insulator, so which direction is easier isn't settled.", "In meV per magnetic atom, the energy along a less that along c is made of +0.0043 from spin–orbit coupling in second variation and −0.0264 from the dipolar fields between the atoms (without a sample's shape). Half the change in each element's spin–orbit energy is Ca +0.0001, Cr +0.0003, Hf +0.0042, O −0.0005. That splits what two elements cause together equally between them, and would add up to the first part if second order were exact.", "Orbital moments are means over a site's atoms, projected on orthogonalised (Löwdin) atomic orbitals, in second variation, and positive where parallel to the atom's spin.", "The dipolar part is summed over the spin density of the run without spin–orbit coupling. It leaves out each atom's field on itself, taking an atom to be all the points that lie nearest to it. With touching spheres as the atoms, it would be −0.0254 meV per magnetic atom, in place of −0.0264.", "In its projected form, r²SCAN sees the spin density only along the direction that is being tested, so a tilt of the spins away from that direction has no exchange field. Symmetry lets the spins cant when they lie along some of these directions. The projected form leaves out the energy of that canting, which can exceed the whole anisotropy, and reverse its sign. Second variation in the multicollinear form, which includes canting but can also give an ion a false anisotropy, above all one of spin ½, would make the whole energy along a less that along c −0.0346 meV per magnetic atom, in place of −0.0220.", "The finest k-mesh has 392 points, with a smearing of 0.05 eV. The directions are compared by their free energies at that smearing. The PAW data and the cutoff, of 594 eV, are the defaults of the DFT code."]}, "run_times": {"this_property": ["r²SCAN single point (20 atoms, 49 k-points, spin-polarised): 30 s on 4 vCPUs (Intel Xeon).", "NumPy and SciPy, dipolar sum over the spin density: 15 s on 4 vCPUs (Intel Xeon).", "r²SCAN single point with force-theorem magnetic anisotropy, continued from the converged state, 3 runs (20 atoms, 49 k-points, spin-polarised): from 83 s to 6.1 min (392-point k-mesh for the non-self-consistent bands) on 4 vCPUs (Intel Xeon), summing to 13 min.", "Together these used 53 vCPU-minutes."]}}